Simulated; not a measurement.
{"subject": "InP with Cd on 3.12% of the In sites (6.1×10²⁰ cm⁻³)", "series": ["Dopants on 3.12% of the In sites of InP (6.1×10²⁰ cm⁻³)", "Cd on In in InP"], "host": {"name": "InP", "space_group": "F-43m", "conventional_vectors_ang": {"a": [5.886, 0.0, 0.0], "b": [0.0, 5.886, 0.0], "c": [0.0, 0.0, 5.886]}, "about": "Its lattice was relaxed beforehand in our DFT code, with r²SCAN+rVV10.", "conduction_edge_at": "Γ", "valence_edge_at": "Γ"}, "cell": {"about": "One neutral dopant in a periodic cell with the undoped lattice, so the dopants form an ordered array, all of them substitutional, with no pairs, clusters or compensating defects. It doesn't show whether so much can be dissolved, or how much of it would be active in a real sample. In particular, one neutral dopant can't form a negative DX centre by taking another's electron.", "formula": "In31P32Cd", "nearest_dopants_apart_ang": 11.8, "vectors_ang": [[11.771, 0.0, 0.0], [0.0, 11.771, 0.0], [0.0, 0.0, 11.771]]}, "structure": {"method": "r²SCAN in VASP 6.6.1 (our patched build), on a k-mesh of 3×3×3, through Γ, with our own optimiser. PBEsol first relaxed 6 starts with no symmetry in a cell of 64 atoms: the dopant on its site, with its neighbours moved out or in, with a bond broken in either of two ways, and shaken. r²SCAN then relaxed the lowest few there, each with the symmetry that it nearly had, and the best once more with no symmetry and a bond stretched. A form with less symmetry is taken only if it's lower by about 0.03 eV. In r²SCAN, a dopant whose valence differs from the replaced atom's began with a moment, and unless one is given lost it, or was lower without it. A hybrid's own relaxation, which wasn't run, might trap a carrier that this leaves free.", "site": "In site, beside 4 P", "point_group": "-43m", "keeps_the_site's_symmetry": true, "dopant's_move_ang": 0.0, "bonds_ang": ["P 2.546", "P 2.546", "P 2.546", "P 2.546"], "the_replaced_atom's_bonds_ang": ["P 2.549", "P 2.549", "P 2.549", "P 2.549"], "atoms_near_the_dopant_ang": ["Cd 0.000 0.000 0.000", "P 1.470 1.470 1.470", "P 1.470 -1.470 -1.470", "P -1.470 1.470 -1.470", "P -1.470 -1.470 1.470", "In 0.020 2.932 2.932", "In -0.019 2.932 -2.932", "In -0.019 -2.932 2.932", "In 0.020 -2.932 -2.932", "In 2.932 0.020 2.932", "In 2.932 -0.019 -2.932", "In 2.932 2.932 0.020", "In 2.932 -2.932 -0.019", "In -2.932 -0.019 2.932", "In -2.932 0.020 -2.932", "In -2.932 2.932 -0.019", "In -2.932 -2.932 0.020"]}, "lattice_strain": {"method": "r²SCAN in VASP 6.6.1 (our patched build): the doped cell's stress, less the undoped cell's and corrected for the plane waves' cutoff and the forces left on its atoms, over the host's stiffness. This is the strain that would free the cell, to first order, averaged over the dopant's orientations. It includes the free carriers' own effect. The bands below are at the undoped lattice, and the gap's further change is the undoped host's under this strain, in r²SCAN.", "known_error": "Against measured lattices, for 17 dopants in Si, Ge, diamond, GaAs, GaSb and two oxides, the median error in the strain over the dopants' density was 0.25 Å³, or 9%, with every sign right, which passed our check. In those oxides, Nb's in SrTiO₃ was 1% too large, and Sn's in In₂O₃ 37% too small. It has no layered host.", "mean_linear_strain_percent": -0.03, "linear_strain_over_the_dopants'_density_ang3": -0.49, "gap's_further_change_eV": 0.005}, "bands": {"method": "Each method is a self-consistent run in VASP 6.6.1 (our patched build) on the structure above, with a Gaussian smearing of 0.08 eV and no spin–orbit coupling. Our own script unfolds its orbitals by projecting them on the host's Bloch states. A doped cell's band edge is where most of the weight of the host's edge state has gone, so the dopant's own states may lie in the gap beyond it. Where the dopant splits degenerate states, an edge or valley is the mean of those that fold onto one k-point of the cell. Changes are from the same cell with no dopant, and an edge's own shift is against the mean potential at the cores of the host's atoms beyond the dopant's neighbours. A share on an atom is that of the weight within all the atoms' spheres. Carriers count as free where over half of their orbital (or 35%, if that gives a whole number of them) lies on the host's few states nearest the edge, or nearly all on its nearest dozen, and the edge itself holds some. Two filled orbitals that share one such state evenly count as one. The plane waves reach 330 eV, with the PAW files Cd_GW, In_d_GW and P_GW. The undoped host's Fermi surface for that many carriers comes from fine k-meshes of its primitive cell, in the same method, at 0 K, and gives the rigid bands' values. The unfolded band's shift and slope at 4 pairs of k-points then give the values with the dopant, and those with the same carriers in a uniform background in its place. Those points lie away from the array's Bragg planes, on HSE06's surface for the nearest of 0.5, 1, 2 or 3 carriers in the cell. An ordered array also slows an orbital just by mixing in the host's states that it folds nearby, as a random alloy wouldn't. So the slope is divided by that which the same mixture of up to 14 of the nearest would have in the rigid bands. The Fermi level and the edges keep the array's repulsion between those states, except among nearly level ones, whose mean is taken. The optical mass is ne²/ε₀ωp², with ωp unscreened, so a measured plasma edge lies lower by about √ε∞. It has no enhancement by phonons. None of these functionals has the carriers' dynamical screening, which narrows a real doped crystal's gap, and only the hybrid has part of their exchange. The absorption edge is the lowest vertical transition that the carriers don't block, whether or not it's allowed, with no excitons or band tails. The band that holds no carriers is taken to shift as its edge does. The array folds host states near the valence edge onto each other, and the dopant's self-consistent potential mixes them. The scattering potential is the root-mean-square matrix element between those that first become nearly level, about 0.23 eV from the edge and 0.53 Å⁻¹ apart, times the cell's volume. Where a second band is nearly level at the same wavevector, the mean includes the element with it too, which may be zero by symmetry. In the Born approximation the rate of scattering between them goes as its square. It isn't a mobility, and says nothing of scattering between other states. It's left out where the dopant mixes them strongly with further levels.", "known_error": "The masses missed our check against measured plasma energies: for 10 pairs of host and dopant, HSE06's median error was 32%, and the meta-GGAs' 19 to 34%. In HSE06, Mo in In₂O₃ got no mass, and counts as a miss. P in Ge was within 1%, Sn in In₂O₃ about 10% too light, C in GaAs 45% too heavy, and Nb in SrTiO₃ 65% too light. Two labs' masses for Al in ZnO themselves differ by a factor of 1.8. The rise of the absorption edge, or of the Fermi level over the valence edge, missed our check: for 10 donors in oxides and GaN, HSE06's was always above the measured one, by a median of 0.24 eV, or 82%, and the meta-GGAs' by 0.23 to 0.29 eV. It had the right order in 39 of the 41 pairs of one lab's samples that differ by over 0.05 eV. The gap's narrowing by carriers missed our check: for Si in β-Ga₂O₃ and Zn in GaAs, HSE06 gave only about 12% of that inferred from measurements, and the meta-GGAs about 5%. In our tests on F in ZnO and Al in Si, a cutoff of 620 eV with finer grids moved the meta-GGAs' change of gap, Fermi level and mass by at most 1%. For Al in 54 atoms of Si, a finer k-mesh moved HSE06's by 3%, 1% and under 1%. The array's shape matters. For 147 dopants in two shapes of cell, scaled to one concentration, r²SCAN's change of gap differed by a median of 0.012 eV (28% of it), and for one in ten by over 0.04 eV, or more than its own size. Between two shapes of cell, for 120 donors and acceptors in r²SCAN, the dopant's effect on the Fermi level differed by a median of 0.006 eV (2% of its depth), and for one in ten by over 0.04 eV (9%). Its effect on the mass differed by under 4% of the mass for nine in ten. ", "HSE06, a screened hybrid": {"k_mesh": "2×2×2, shifted off Γ", "spin": "It was run without spin.", "outcome": "Each dopant gives 1 free hole to the host's valence band, or 6.1×10²⁰ cm⁻³.", "undoped_gap_eV": 1.393, "gap_change_eV": -0.035, "conduction_edge": {"shift_eV": 0.06, "weight_kept_percent": 99, "on_the_dopant_percent": 0.7}, "valence_edge": {"shift_eV": 0.096, "weight_kept_percent": 97, "on_the_dopant_percent": 2.0}, "free_holes": {"with_the_dopant": {"fermi_level_below_the_valence_edge_eV": 0.178, "fermi_level_below_the_conduction_edge_eV": 1.536, "absorption_edge's_rise_eV": 0.287, "optical_mass_in_electron_masses": 0.488, "unscreened_plasma_energy_eV": 1.32}, "undoped_in_a_uniform_background": {"gap_change_eV": -0.007, "fermi_level_below_the_valence_edge_eV": 0.185, "absorption_edge's_rise_eV": 0.322, "optical_mass_in_electron_masses": 0.486, "unscreened_plasma_energy_eV": 1.32}, "undoped_with_rigid_bands": {"fermi_level_below_the_valence_edge_eV": 0.182, "absorption_edge's_rise_eV": 0.327, "optical_mass_in_electron_masses": 0.487, "unscreened_plasma_energy_eV": 1.32, "states_at_the_fermi_level_per_eV_cm3": 5.1e+21}}, "band_at_the_fermi_surface": {"slope_over_the_undoped_band's": 1.0, "at_each_pair_of_k_points": [1.0, 1.0, 1.0, 1.0], "with_only_the_seven_nearest_put_down_to_the_array": 0.98, "with_the_array's_own_slowing": 0.96, "weight_kept_percent": 94, "on_the_dopant_percent": 2.5, "mostly_in_its_shell": "p", "on_the_replaced_atom_when_undoped_percent": 0.8}, "scattering_potential_for_holes_eV_ang3": 54.0}, "r²SCAN, a meta-GGA": {"k_mesh": "6×6×6, shifted off Γ", "spin": "It was run without spin.", "outcome": "Each dopant gives 1 free hole to the host's valence band, or 6.1×10²⁰ cm⁻³.", "gap_change_eV": -0.018, "conduction_edge": {"shift_eV": 0.06, "weight_kept_percent": 99, "on_the_dopant_percent": 0.7}, "valence_edge": {"shift_eV": 0.078, "weight_kept_percent": 97, "on_the_dopant_percent": 2.2}, "free_holes": {"with_the_dopant": {"fermi_level_below_the_valence_edge_eV": 0.167, "fermi_level_below_the_conduction_edge_eV": 1.225, "absorption_edge's_rise_eV": 0.29, "optical_mass_in_electron_masses": 0.508, "unscreened_plasma_energy_eV": 1.29}, "undoped_in_a_uniform_background": {"gap_change_eV": 0.012, "fermi_level_below_the_valence_edge_eV": 0.175, "absorption_edge's_rise_eV": 0.328, "optical_mass_in_electron_masses": 0.505, "unscreened_plasma_energy_eV": 1.29}, "undoped_with_rigid_bands": {"fermi_level_below_the_valence_edge_eV": 0.175, "absorption_edge's_rise_eV": 0.316, "optical_mass_in_electron_masses": 0.502, "unscreened_plasma_energy_eV": 1.3, "states_at_the_fermi_level_per_eV_cm3": 5.3e+21}, "rigid_bands'_change_with_spin_orbit_coupling": {"fermi_level's_depth_eV": 0.028, "optical_mass_percent": 8}}, "band_at_the_fermi_surface": {"slope_over_the_undoped_band's": 0.99, "at_each_pair_of_k_points": [0.99, 0.99, 0.99, 0.99], "with_only_the_seven_nearest_put_down_to_the_array": 0.97, "with_the_array's_own_slowing": 0.94, "weight_kept_percent": 93, "on_the_dopant_percent": 2.7, "mostly_in_its_shell": "d", "on_the_replaced_atom_when_undoped_percent": 0.8}, "scattering_potential_for_holes_eV_ang3": 53.0}, "TASK, a meta-GGA made for band gaps": {"k_mesh": "6×6×6, shifted off Γ", "spin": "It was run without spin.", "outcome": "Each dopant gives 1 free hole to the host's valence band, or 6.1×10²⁰ cm⁻³.", "gap_change_eV": -0.025, "conduction_edge": {"shift_eV": 0.061, "weight_kept_percent": 98, "on_the_dopant_percent": 0.6}, "valence_edge": {"shift_eV": 0.086, "weight_kept_percent": 97, "on_the_dopant_percent": 2.3}, "free_holes": {"with_the_dopant": {"fermi_level_below_the_valence_edge_eV": 0.174, "fermi_level_below_the_conduction_edge_eV": 1.963, "absorption_edge's_rise_eV": 0.281, "optical_mass_in_electron_masses": 0.496, "unscreened_plasma_energy_eV": 1.31}, "undoped_in_a_uniform_background": {"gap_change_eV": 0.015, "fermi_level_below_the_valence_edge_eV": 0.182, "absorption_edge's_rise_eV": 0.328, "optical_mass_in_electron_masses": 0.491, "unscreened_plasma_energy_eV": 1.31}, "undoped_with_rigid_bands": {"fermi_level_below_the_valence_edge_eV": 0.183, "absorption_edge's_rise_eV": 0.315, "optical_mass_in_electron_masses": 0.489, "unscreened_plasma_energy_eV": 1.32, "states_at_the_fermi_level_per_eV_cm3": 5.1e+21}}, "band_at_the_fermi_surface": {"slope_over_the_undoped_band's": 0.99, "at_each_pair_of_k_points": [0.99, 0.98, 0.98, 0.98], "with_only_the_seven_nearest_put_down_to_the_array": 0.97, "with_the_array's_own_slowing": 0.94, "weight_kept_percent": 93, "on_the_dopant_percent": 2.9, "mostly_in_its_shell": "d", "on_the_replaced_atom_when_undoped_percent": 0.8}, "scattering_potential_for_holes_eV_ang3": 58.0}, "LAK, a meta-GGA made for gaps and bonding": {"k_mesh": "6×6×6, shifted off Γ", "spin": "It was run without spin.", "outcome": "Each dopant gives 1 free hole to the host's valence band, or 6.1×10²⁰ cm⁻³.", "gap_change_eV": -0.026, "conduction_edge": {"shift_eV": 0.059, "weight_kept_percent": 99, "on_the_dopant_percent": 0.7}, "valence_edge": {"shift_eV": 0.085, "weight_kept_percent": 96, "on_the_dopant_percent": 2.4}, "free_holes": {"with_the_dopant": {"fermi_level_below_the_valence_edge_eV": 0.156, "fermi_level_below_the_conduction_edge_eV": 1.728, "absorption_edge's_rise_eV": 0.257, "optical_mass_in_electron_masses": 0.55, "unscreened_plasma_energy_eV": 1.24}, "undoped_in_a_uniform_background": {"gap_change_eV": 0.009, "fermi_level_below_the_valence_edge_eV": 0.165, "absorption_edge's_rise_eV": 0.301, "optical_mass_in_electron_masses": 0.544, "unscreened_plasma_energy_eV": 1.25}, "undoped_with_rigid_bands": {"fermi_level_below_the_valence_edge_eV": 0.166, "absorption_edge's_rise_eV": 0.292, "optical_mass_in_electron_masses": 0.541, "unscreened_plasma_energy_eV": 1.25, "states_at_the_fermi_level_per_eV_cm3": 5.7e+21}}, "band_at_the_fermi_surface": {"slope_over_the_undoped_band's": 0.98, "at_each_pair_of_k_points": [0.99, 0.98, 0.98, 0.98], "with_only_the_seven_nearest_put_down_to_the_array": 0.96, "with_the_array's_own_slowing": 0.93, "weight_kept_percent": 91, "on_the_dopant_percent": 3.1, "mostly_in_its_shell": "d", "on_the_replaced_atom_when_undoped_percent": 0.8}, "scattering_potential_for_holes_eV_ang3": 58.0}, "agreement": "The methods agree on the number of free carriers. At the undoped lattice the gap narrows in HSE06, r²SCAN, TASK and LAK. Against the rigid bands', the optical mass changes by no more than 8% in HSE06, r²SCAN, TASK and LAK."}, "run_times": ["PBEsol relaxation of a doped cell in VASP, 6 runs (64 atoms): 189 to 457 s each on 8 vCPUs (AMD EPYC, Intel Xeon).", "r²SCAN relaxation of a doped cell in VASP, 2 runs (64 atoms): 679 to 2,393 s each on 32 vCPUs (AMD EPYC).", "r²SCAN bands of the doped cell in VASP (64 atoms): 790 s on 32 vCPUs (Intel Xeon).", "r²SCAN stress of the doped cell in VASP (64 atoms): 1,033 s on 32 vCPUs (Intel Xeon).", "r²SCAN stress of the undoped cell in VASP (64 atoms): 1,333 s on 32 vCPUs (AMD EPYC).", "r²SCAN bands of the undoped cell in VASP (64 atoms): 1,182 s on 32 vCPUs (AMD EPYC).", "r²SCAN bands of the undoped cell with carriers in a uniform background in VASP (64 atoms): 959 s on 32 vCPUs (AMD EPYC).", "TASK bands of the doped cell in VASP (64 atoms): 1,851 s on 32 vCPUs (AMD EPYC).", "TASK bands of the undoped cell in VASP (64 atoms): 981 s on 32 vCPUs (AMD EPYC).", "TASK bands of the undoped cell with carriers in a uniform background in VASP (64 atoms): 972 s on 32 vCPUs (AMD EPYC).", "LAK bands of the doped cell in VASP (64 atoms): 1,620 s on 32 vCPUs (AMD EPYC).", "LAK bands of the undoped cell in VASP (64 atoms): 1,336 s on 32 vCPUs (AMD EPYC).", "LAK bands of the undoped cell with carriers in a uniform background in VASP (64 atoms): 1,488 s on 32 vCPUs (AMD EPYC).", "HSE06 bands of the doped cell in VASP (64 atoms): 7,540 s on 32 vCPUs (AMD EPYC).", "HSE06 bands of the undoped cell in VASP (64 atoms): 5,515 s on 32 vCPUs (Intel Xeon).", "HSE06 bands of the undoped cell with carriers in a uniform background in VASP (64 atoms): 8,140 s on 32 vCPUs (AMD EPYC)."]}